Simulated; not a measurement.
{"material": "Ni₂B on AlGaAs₂(110)", "family": "metallic compounds on III–V and II–VI semiconductors", "design": {"semiconductor": "AlGaAs2", "face": "(110)", "contact": "Ni2B"}, "name": "Ni₂B on AlGaAs₂(110)", "semiconductor": "AlGaAs2", "semiconductor_face": "(110)", "contact": "Ni2B", "contact_structure": "relaxed from COD 1511265", "contact_space_group": "I4/mcm", "spin": "none, so any magnetic order is left out", "terminating_element": null, "segregated_element": null, "method": "Periodic cells of alternating semiconductor and contact, each with two interfaces and its own orientation of the contact, which takes the strain. The learned potential PET-MAD chose each cell's endings and arrangement. Our DFT code then relaxed all but the semiconductor's middle in r²SCAN (PAW, 480 eV). A barrier joins r²SCAN's Fermi level to the bulk's HSE06 band edges through the electrostatic potential in that middle, with spin–orbit coupling in the valence edge. It and the interface energy are means of the cell's two interfaces. The interface energy is against the bulk semiconductor and the strained contact, whose strain energy is the learned potential's, at the chemical potentials given, which are in the middle of any range that is left free, and against the pure element for any added atoms. That with no reservoir has each cell at the potentials that favour it least, of those that the two crystals allow with the difference between the two mixed elements held as given. A relaxation has settled once its forces are under 0.12 eV/Å and the next step promises under 0.03 eV, or once they are under 0.35 eV/Å and two steps have gained under 0.03 eV.", "check_against_measurements": {"summary": "This method failed its comparison with measurements on such contacts. Against 47 published barriers of cleanly laid contacts on III–V crystals, nearly all pure metals and two on an antimony-covered face, it was 0.30 eV off (root mean square), and 0.19 eV too low on average. The difference between two contacts on one crystal was 0.22 eV off, which is worse than the 0.17 eV of predicting none, though the difference between two semiconductors under one metal did beat that. These compounds, the ordered alloys and interface energies are unchecked. So these values are this method's, and aren't known to be a real contact's.", "properties": {}}, "notes": ["arsenic's chemical potential is against its layers as r²SCAN relaxed them, which lie much further apart than in grey arsenic", "every interface is clean and at 0 K; the search lets the outer 3 to 4 Å of each crystal mix, which for a reactive metal can take up most or all of the contact, as that may be only 11 Å thick", "the search is short and can miss the lowest arrangement, and the barriers have no image lowering or band bending", "the k-mesh is shifted to leave out the zone's centre, so states at a band's very edge aren't sampled; a negative barrier means that the Fermi level lies in the band, and its size is rough", "VASP supplied the band edges' small steps from the k-mesh to the true extrema, and the spin–orbit shift", "the two mixed elements' chemical potentials differ as the energies of formation of AlAs and GaAs do, or as nearly as the contact allows", "AlGaAs₂ is an ordered crystal, which stands for the alloy with equal parts", "a parent compound's calculated gap is 0.2 to 0.4 eV too narrow, so this crystal's is probably narrower than the real alloy's"], "electron_barrier_eV": 0.85, "hole_barrier_eV": 0.89, "hse06_band_gap_eV": 1.74, "interface_energy_J_per_m2": 1.19, "interface_energy_with_no_reservoir_J_per_m2": 1.33, "values_are": "means over the cells", "cells_without_a_result": 0, "barrier_standard_error_eV": 0.1, "barrier_standard_error_is": "from the 0.14 eV by which such a contact's cells usually scatter", "chemical_potentials_against_the_elements_eV": {"Al": -0.79, "Ga": -0.45, "As": -0.45, "Ni": -0.22, "B": -0.43}, "cells": [{"contact_face": "(101)", "contact_strains_percent": [4.7, -2.9], "area_angstrom2": 113.8, "formula": "Al35As66B52Ga30Ni113", "electron_barrier_eV": 0.8, "hole_barrier_eV": 0.94, "interface_energy_J_per_m2": 1.23, "rough_electron_barriers_at_the_semiconductors_upper_and_lower_faces_from_the_field_in_its_middle_eV": [0.94, 0.65], "k_mesh": [4, 2, 1], "largest_force_eV_per_angstrom": 0.042, "relaxation_settled": true, "thickest_mixed_layer_angstrom": 0.4, "contact_atoms": 165, "contact_atoms_over_3.6_angstrom_from_the_semiconductors": 99, "structure_from_the_learned_potential": {"lattice_angstrom": [[-8.029, 5.667, 0.0], [-4.015, -11.333, 0.0], [-3.342, 3.078, 38.681]], "species": ["Ni", "Ni", "Ni", "Ni", "Ni", "Ni", "Ni", "Ni", "Ni", "Ni", "Ni", "Ni", "Ni", "Ni", "B", "B", "B", "B", "B", "B", "B", "Ni", "Ni", "Ni", "Ni", "Ni", "Ni", "Ni", "Ni", "B", "B", "B", "B", "B", "B", "Ni", "B", "Ni", "Ni", "Ni", "Ni", "Ni", "Ni", "Ni", "Ni", "Ni", "Ni", "Ni", "Ni", "Al", "Al", "As", "Al", "Al", "As", "Al", "Ni", "As", "As", "As", "As", "As", "As", "As", "As", "Ga", "Ga", "Ga", "Ga", "Ga", "Al", "Al", "Al", "Al", "Al", "As", "As", "As", "As", "As", "Ga", "As", "Ga", "As", "Ga", "As", "Ga", "As", "Ga", "As", "Al", "Al", "Al", "Al", "Al", "As", "As", "As", "As", "As", "Ga", "As", "Ga", "As", "Ga", "As", "Ga", "As", "Ga", "As", "Al", "Al", "Al", "Al", "Al", "As", "As", "As", "As", "As", "Ga", "As", "Ga", "As", "Ga", "As", "Ga", "As", "Ga", "As", "Al", "Al", "Al", "Al", "Al", "As", "As", "As", "As", "As", "Ga", "As", "Ga", "As", "Ga", "As", "Ga", "As", "Ga", "As", "As", "As", "As", "As", "Al", "Al", "As", "Al", "Al", "Al", "Ga", "Ga", "Ga", "Ga", "Ga", "As", "As", "As", "As", "As", "As", "As", "As", "As", "Al", "As", "Al", "Al", "Al", "As", "Al", "Ni", "Ni", "Ni", "Ni", "Ni", "Ni", "Ni", "Ni", "Ni", "Ni", "Ni", "Ni", "B", "Ni", "B", "B", "Ni", "Ni", "Ni", "Ni", "Ni", "Ni", "Ni", "Ni", "Ni", "B", "B", "B", "B", "B", "B", "B", "Ni", "Ni", "Ni", "Ni", "Ni", "Ni", "Ni", "Ni", "Ni", "Ni", "Ni", "Ni", "Ni", "B", "B", "B", "B", "B", "B", "B", "Ni", "Ni", "Ni", "Ni", "Ni", "Ni", "Ni", "Ni", "Ni", "Ni", "Ni", "Ni", "Ni", "Ni", "B", "B", "B", "B", "B", "B", "B", "Ni", "Ni", "Ni", "Ni", "Ni", "Ni", "Ni", "Ni", "Ni", "Ni", "Ni", "Ni", "Ni", "Ni", "B", "B", "B", "B", "B", "B", "B", "Ni", "Ni", "Ni", "Ni", "Ni", "Ni", "Ni", "Ni", "Ni", "Ni", "Ni", "Ni", "Ni", "Ni", "B", "B", "B", "B", "B", "B", "B"], "cartesian_positions_angstrom": [[-10.699, -3.282, -16.792], [-6.702, -8.15, -16.795], [-2.692, -4.901, -16.772], [-6.701, -4.095, -16.783], [-6.703, 3.996, -16.782], [-2.694, -0.875, -16.768], [-6.719, -0.054, -16.764], [-4.597, 0.125, -15.786], [-0.568, -0.681, -15.785], [-8.598, 0.961, -15.754], [-4.576, -7.964, -15.773], [-8.613, -7.194, -15.758], [-4.587, -3.914, -15.742], [-8.587, -3.093, -15.744], [-8.086, -5.133, -15.49], [-4.055, -9.973, -15.476], [-8.08, 3.001, -15.446], [-4.085, -1.874, -15.439], [-4.097, -5.944, -15.459], [-4.065, 2.15, -15.453], [-8.099, -1.054, -15.427], [-6.256, -6.108, -15.248], [-10.246, -5.236, -15.193], [-2.203, 1.259, -15.198], [-6.234, 2.041, -15.181], [-10.244, -1.174, -15.173], [-2.239, -2.874, -15.134], [-6.261, -2.004, -15.121], [-2.761, -0.784, -14.078], [-4.902, -4.93, -14.083], [-0.911, -1.654, -14.071], [-4.963, -0.85, -14.054], [-8.888, -4.113, -14.043], [-4.868, -8.982, -14.049], [-8.945, -0.001, -14.017], [-6.829, -4.137, -14.022], [-4.873, 3.125, -14.003], [-10.855, -3.215, -13.985], [-6.895, 0.063, -13.931], [-6.851, -8.122, -13.912], [-6.702, 4.046, -13.878], [-2.831, -4.94, -13.804], [-8.415, -6.102, -13.645], [-0.35, 0.342, -13.631], [-4.358, 1.11, -13.618], [-8.385, 2.036, -13.6], [-4.406, -2.868, -13.57], [-4.542, -6.956, -13.581], [-8.456, -2.113, -13.568], [-10.27, -5.036, -12.554], [-2.214, 1.363, -12.55], [-10.501, -1.301, -12.533], [-6.218, 2.042, -12.488], [-2.319, -3.027, -12.362], [-6.712, -6.548, -12.196], [-6.323, -2.823, -12.144], [-5.042, -4.926, -12.138], [-4.01, -1.038, -12.068], [-8.113, 4.087, -12.009], [-7.555, -0.798, -11.906], [-10.016, -4.462, -10.15], [-2.059, -4.065, -10.058], [-1.985, 1.355, -10.084], [-6.07, -4.143, -10.036], [-6.0, 1.6, -10.026], [-3.936, -5.616, -10.118], [-7.919, -5.759, -10.024], [-8.075, 0.282, -9.824], [-4.088, 0.113, -9.831], [-8.047, 5.585, -9.835], [-10.047, -2.891, -8.121], [-5.983, -8.52, -8.055], [-2.053, -2.83, -7.986], [-6.04, -2.795, -8.0], [-5.978, 2.885, -7.973], [-3.996, -7.096, -8.137], [-8.072, -1.416, -8.056], [-7.968, -7.119, -8.005], [-4.042, -1.429, -7.98], [-8.045, 4.158, -7.919], [-8.029, -5.667, -6.022], [-6.022, 1.422, -6.022], [-8.029, 0.0, -6.022], [-10.037, -4.245, -6.022], [-4.015, -5.667, -6.022], [-6.022, -9.911, -6.022], [-4.015, 0.0, -6.022], [-6.022, -4.245, -6.022], [0.0, 0.0, -6.022], [-2.007, -4.245, -6.022], [-6.022, 2.833, -4.015], [-10.037, -2.833, -4.015], [-6.022, -8.5, -4.015], [-6.022, -2.833, -4.015], [-2.007, -2.833, -4.015], [-8.029, -7.089, -4.015], [-8.029, -1.422, -4.015], [-4.015, -7.089, -4.015], [-4.015, -1.422, -4.015], [-8.029, 4.245, -4.015], [-8.029, -5.667, -2.007], [-6.022, 1.422, -2.007], [-8.029, 0.0, -2.007], [-10.037, -4.245, -2.007], [-4.015, -5.667, -2.007], [-6.022, -9.911, -2.007], [-4.015, 0.0, -2.007], [-6.022, -4.245, -2.007], [0.0, 0.0, -2.007], [-2.007, -4.245, -2.007], [-6.022, 2.833, 0.0], [-10.037, -2.833, 0.0], [-6.022, -8.5, 0.0], [-6.022, -2.833, 0.0], [-2.007, -2.833, 0.0], [-8.029, -7.089, 0.0], [-8.029, -1.422, 0.0], [-4.015, -7.089, 0.0], [-4.015, -1.422, 0.0], [-8.029, 4.245, 0.0], [-8.029, -5.667, 2.007], [-6.022, 1.422, 2.007], [-8.029, 0.0, 2.007], [-10.037, -4.245, 2.007], [-4.015, -5.667, 2.007], [-6.022, -9.911, 2.007], [-4.015, 0.0, 2.007], [-6.022, -4.245, 2.007], [0.0, 0.0, 2.007], [-2.007, -4.245, 2.007], [-6.022, 2.833, 4.015], [-10.037, -2.833, 4.015], [-6.022, -8.5, 4.015], [-6.022, -2.833, 4.015], [-2.007, -2.833, 4.015], [-8.029, -7.089, 4.015], [-8.029, -1.422, 4.015], [-4.015, -7.089, 4.015], [-4.015, -1.422, 4.015], [-8.029, 4.245, 4.015], [-8.029, -5.667, 6.022], [-6.022, 1.422, 6.022], [-8.029, 0.0, 6.022], [-10.037, -4.245, 6.022], [-4.015, -5.667, 6.022], [-6.022, -9.911, 6.022], [-4.015, 0.0, 6.022], [-6.022, -4.245, 6.022], [0.0, 0.0, 6.022], [-2.007, -4.245, 6.022], [-3.933, -1.567, 7.884], [-8.005, -1.522, 7.941], [-4.032, -7.057, 8.026], [-8.089, -7.026, 8.082], [-6.074, -8.393, 7.958], [-10.079, -2.797, 7.979], [-8.037, 4.264, 8.146], [-5.983, -2.872, 8.024], [-1.916, -2.917, 8.076], [-6.029, 2.793, 8.141], [-3.87, -0.064, 9.721], [-8.032, -0.193, 9.943], [-8.136, -5.435, 9.967], [-0.192, 0.292, 9.978], [-4.052, -5.694, 10.066], [-2.201, 1.7, 10.002], [-10.161, -4.072, 10.029], [-5.949, 1.138, 10.076], [-5.978, -4.163, 10.103], [-1.912, -4.35, 10.106], [-3.428, -1.344, 11.84], [-8.611, -1.48, 12.057], [-6.667, 3.623, 12.119], [-4.674, -6.914, 12.286], [-5.27, -3.173, 12.29], [-8.559, -6.114, 12.352], [-9.129, 1.9, 12.407], [-5.005, 1.077, 12.426], [-10.138, -3.44, 12.451], [-0.663, 0.266, 12.524], [-6.47, -8.826, 12.527], [-2.687, -6.904, 13.41], [-3.061, -3.016, 13.42], [-2.805, 0.26, 13.421], [-10.594, -5.63, 13.448], [-7.024, -2.21, 13.519], [-6.666, -6.335, 13.519], [-6.994, 1.835, 13.51], [-4.532, 3.156, 13.564], [-4.189, -8.982, 13.64], [-4.833, -1.041, 13.672], [-4.508, -5.04, 13.801], [-8.318, 3.957, 13.828], [-6.506, -0.076, 13.852], [-8.545, -0.081, 13.868], [-2.434, -4.885, 13.882], [-6.392, -4.197, 13.906], [-8.383, -4.32, 13.903], [-4.996, 1.079, 14.955], [-9.089, 1.963, 14.995], [-5.073, -3.016, 15.019], [-0.888, 0.33, 15.002], [-9.047, -2.223, 15.041], [-4.929, -7.095, 15.051], [-8.93, -6.297, 15.108], [-6.639, -9.157, 15.148], [-3.106, -7.98, 15.24], [-3.203, -3.884, 15.296], [-7.114, -7.203, 15.322], [-7.22, -3.167, 15.332], [-7.133, 4.975, 15.328], [-7.216, 0.952, 15.336], [-3.18, 0.159, 15.372], [-2.664, -1.783, 15.47], [-10.643, -4.283, 15.478], [-6.623, 3.016, 15.57], [-2.651, -5.922, 15.591], [-6.673, -1.067, 15.597], [-6.63, -5.164, 15.636], [-4.447, 3.093, 16.544], [-4.549, -9.004, 16.556], [-8.564, 3.973, 16.553], [-4.556, -0.897, 16.58], [-8.571, -0.063, 16.598], [-8.565, -4.155, 16.613], [-4.528, -4.927, 16.626], [-7.998, 1.984, 16.828], [-3.968, 1.141, 16.815], [-11.99, -5.306, 16.827], [-8.035, -2.089, 16.864], [-3.975, -2.872, 16.822], [-8.001, -6.159, 16.912], [-4.004, -6.946, 16.879], [-6.119, 1.056, 17.117], [-2.1, 0.257, 17.084], [-10.143, -6.242, 17.136], [-6.145, -2.99, 17.158], [-2.129, -3.778, 17.13], [-6.111, -7.069, 17.142], [-10.163, -2.185, 17.137], [-6.728, 3.079, 18.19], [-6.723, -9.08, 18.185], [-10.738, -4.204, 18.185], [-6.738, -0.95, 18.204], [-2.716, -1.746, 18.186], [-6.725, -5.023, 18.209], [-2.711, -5.808, 18.206], [-8.874, 3.001, 18.427], [-4.849, 2.166, 18.426], [-4.85, -9.962, 18.416], [-8.875, -1.051, 18.455], [-4.862, -1.858, 18.451], [-8.871, -5.116, 18.467], [-4.85, -5.91, 18.468], [-8.343, 1.011, 18.715], [-4.326, 0.186, 18.708], [-8.336, 5.042, 18.69], [-8.341, -3.05, 18.719], [-4.322, -3.84, 18.728], [-8.343, -7.138, 18.704], [-4.32, -7.922, 18.705], [-6.225, 1.146, 19.779], [-2.206, 0.334, 19.766], [-10.241, -6.152, 19.766], [-6.23, -2.897, 19.784], [-2.209, -3.696, 19.781], [-6.225, -6.962, 19.772], [-10.244, -2.092, 19.775], [-9.713, -0.034, 20.047], [-5.701, -0.848, 20.048], [-1.685, -1.657, 20.04], [-9.713, -4.094, 20.038], [-5.692, -4.895, 20.045], [-5.708, 3.185, 20.049], [-5.702, -8.954, 20.037], [-7.842, -0.927, 20.309], [-3.827, -1.744, 20.301], [-7.847, 3.099, 20.292], [-7.837, -4.996, 20.303], [-3.822, -5.794, 20.312], [-3.83, 2.281, 20.292], [-3.832, -9.859, 20.284], [-8.453, 1.091, 21.396], [-4.435, 0.278, 21.39], [-0.417, -0.539, 21.365], [-8.426, -2.957, 21.35], [-4.424, -3.762, 21.384], [-8.441, -7.017, 21.353], [-4.422, -7.827, 21.361], [-2.542, -4.673, 21.635], [-6.564, 0.179, 21.646], [-2.548, -0.625, 21.621], [-10.587, -3.074, 21.607], [-6.558, -3.86, 21.635], [-6.567, 4.222, 21.62], [-6.563, -7.913, 21.621]]}, "structure_relaxed_in_r2scan": {"lattice_angstrom": [[-8.029, 5.667, 0.0], [-4.015, -11.333, 0.0], [-3.346, 3.094, 38.665]], "species": ["Ni", "Ni", "Ni", "Ni", "Ni", "Ni", "Ni", "Ni", "Ni", "Ni", "Ni", "Ni", "Ni", "Ni", "B", "B", "B", "B", "B", "B", "B", "Ni", "Ni", "Ni", "Ni", "Ni", "Ni", "Ni", "Ni", "B", "B", "B", "B", "B", "B", "Ni", "B", "Ni", "Ni", "Ni", "Ni", "Ni", "Ni", "Ni", "Ni", "Ni", "Ni", "Ni", "Ni", "Al", "Al", "As", "Al", "Al", "As", "Al", "Ni", "As", "As", "As", "As", "As", "As", "As", "As", "Ga", "Ga", "Ga", "Ga", "Ga", "Al", "Al", "Al", "Al", "Al", "As", "As", "As", "As", "As", "Ga", "As", "Ga", "As", "Ga", "As", "Ga", "As", "Ga", "As", "Al", "Al", "Al", "Al", "Al", "As", "As", "As", "As", "As", "Ga", "As", "Ga", "As", "Ga", "As", "Ga", "As", "Ga", "As", "Al", "Al", "Al", "Al", "Al", "As", "As", "As", "As", "As", "Ga", "As", "Ga", "As", "Ga", "As", "Ga", "As", "Ga", "As", "Al", "Al", "Al", "Al", "Al", "As", "As", "As", "As", "As", "Ga", "As", "Ga", "As", "Ga", "As", "Ga", "As", "Ga", "As", "As", "As", "As", "As", "Al", "Al", "As", "Al", "Al", "Al", "Ga", "Ga", "Ga", "Ga", "Ga", "As", "As", "As", "As", "As", "As", "As", "As", "As", "Al", "As", "Al", "Al", "Al", "As", "Al", "Ni", "Ni", "Ni", "Ni", "Ni", "Ni", "Ni", "Ni", "Ni", "Ni", "Ni", "Ni", "B", "Ni", "B", "B", "Ni", "Ni", "Ni", "Ni", "Ni", "Ni", "Ni", "Ni", "Ni", "B", "B", "B", "B", "B", "B", "B", "Ni", "Ni", "Ni", "Ni", "Ni", "Ni", "Ni", "Ni", "Ni", "Ni", "Ni", "Ni", "Ni", "B", "B", "B", "B", "B", "B", "B", "Ni", "Ni", "Ni", "Ni", "Ni", "Ni", "Ni", "Ni", "Ni", "Ni", "Ni", "Ni", "Ni", "Ni", "B", "B", "B", "B", "B", "B", "B", "Ni", "Ni", "Ni", "Ni", "Ni", "Ni", "Ni", "Ni", "Ni", "Ni", "Ni", "Ni", "Ni", "Ni", "B", "B", "B", "B", "B", "B", "B", "Ni", "Ni", "Ni", "Ni", "Ni", "Ni", "Ni", "Ni", "Ni", "Ni", "Ni", "Ni", "Ni", "Ni", "B", "B", "B", "B", "B", "B", "B"], "cartesian_positions_angstrom": [[-10.703, -3.285, -16.792], [-6.7, -8.149, -16.792], [-2.686, -4.905, -16.78], [-6.694, -4.097, -16.772], [-6.701, 3.994, -16.772], [-2.689, -0.869, -16.76], [-6.719, -0.064, -16.759], [-4.588, 0.14, -15.785], [-0.555, -0.665, -15.783], [-8.594, 0.966, -15.742], [-4.578, -7.97, -15.756], [-8.612, -7.193, -15.746], [-4.569, -3.914, -15.739], [-8.588, -3.099, -15.743], [-8.079, -5.122, -15.494], [-4.048, -9.971, -15.478], [-8.08, 3.008, -15.447], [-4.083, -1.865, -15.44], [-4.095, -5.937, -15.461], [-4.066, 2.162, -15.458], [-8.106, -1.049, -15.412], [-6.256, -6.107, -15.234], [-10.227, -5.223, -15.186], [-2.205, 1.263, -15.196], [-6.236, 2.041, -15.179], [-10.263, -1.172, -15.168], [-2.237, -2.868, -15.142], [-6.268, -2.002, -15.12], [-2.772, -0.778, -14.066], [-4.904, -4.943, -14.09], [-0.909, -1.649, -14.086], [-4.957, -0.853, -14.066], [-8.876, -4.109, -14.043], [-4.871, -8.989, -14.041], [-8.959, -0.001, -14.001], [-6.825, -4.133, -14.01], [-4.876, 3.135, -13.995], [-10.875, -3.225, -13.971], [-6.902, 0.073, -13.926], [-6.849, -8.132, -13.897], [-6.698, 4.059, -13.871], [-2.837, -4.93, -13.783], [-8.4, -6.094, -13.642], [-0.372, 0.341, -13.616], [-4.387, 1.123, -13.611], [-8.414, 2.04, -13.594], [-4.423, -2.884, -13.573], [-4.539, -6.955, -13.567], [-8.467, -2.12, -13.562], [-10.273, -5.051, -12.57], [-2.238, 1.343, -12.551], [-10.466, -1.296, -12.519], [-6.25, 2.055, -12.495], [-2.337, -3.004, -12.353], [-6.694, -6.57, -12.187], [-6.308, -2.802, -12.135], [-5.05, -4.923, -12.143], [-4.029, -1.049, -12.072], [-8.11, 4.085, -11.997], [-7.547, -0.8, -11.901], [-9.998, -4.46, -10.155], [-2.063, -4.057, -10.052], [-1.973, 1.344, -10.08], [-6.066, -4.142, -10.034], [-6.001, 1.593, -10.033], [-3.938, -5.609, -10.116], [-7.902, -5.781, -10.025], [-8.08, 0.278, -9.826], [-4.074, 0.11, -9.846], [-8.029, 5.565, -9.855], [-10.04, -2.898, -8.141], [-5.98, -8.53, -8.073], [-2.054, -2.82, -7.988], [-6.029, -2.789, -8.003], [-5.979, 2.879, -7.986], [-3.994, -7.094, -8.131], [-8.066, -1.413, -8.046], [-7.965, -7.126, -7.989], [-4.04, -1.416, -7.974], [-8.041, 4.162, -7.913], [-8.029, -5.667, -6.022], [-6.022, 1.422, -6.022], [-8.029, 0.0, -6.022], [-10.037, -4.245, -6.022], [-4.015, -5.667, -6.022], [-6.022, -9.911, -6.022], [-4.015, 0.0, -6.022], [-6.022, -4.245, -6.022], [0.0, 0.0, -6.022], [-2.007, -4.245, -6.022], [-6.022, 2.833, -4.015], [-10.037, -2.833, -4.015], [-6.022, -8.5, -4.015], [-6.022, -2.833, -4.015], [-2.007, -2.833, -4.015], [-8.029, -7.089, -4.015], [-8.029, -1.422, -4.015], [-4.015, -7.089, -4.015], [-4.015, -1.422, -4.015], [-8.029, 4.245, -4.015], [-8.029, -5.667, -2.007], [-6.022, 1.422, -2.007], [-8.029, 0.0, -2.007], [-10.037, -4.245, -2.007], [-4.015, -5.667, -2.007], [-6.022, -9.911, -2.007], [-4.015, 0.0, -2.007], [-6.022, -4.245, -2.007], [0.0, 0.0, -2.007], [-2.007, -4.245, -2.007], [-6.022, 2.833, 0.0], [-10.037, -2.833, 0.0], [-6.022, -8.5, 0.0], [-6.022, -2.833, 0.0], [-2.007, -2.833, 0.0], [-8.029, -7.089, 0.0], [-8.029, -1.422, 0.0], [-4.015, -7.089, 0.0], [-4.015, -1.422, 0.0], [-8.029, 4.245, 0.0], [-8.029, -5.667, 2.007], [-6.022, 1.422, 2.007], [-8.029, 0.0, 2.007], [-10.037, -4.245, 2.007], [-4.015, -5.667, 2.007], [-6.022, -9.911, 2.007], [-4.015, 0.0, 2.007], [-6.022, -4.245, 2.007], [0.0, 0.0, 2.007], [-2.007, -4.245, 2.007], [-6.022, 2.833, 4.015], [-10.037, -2.833, 4.015], [-6.022, -8.5, 4.015], [-6.022, -2.833, 4.015], [-2.007, -2.833, 4.015], [-8.029, -7.089, 4.015], [-8.029, -1.422, 4.015], [-4.015, -7.089, 4.015], [-4.015, -1.422, 4.015], [-8.029, 4.245, 4.015], [-8.029, -5.667, 6.022], [-6.022, 1.422, 6.022], [-8.029, 0.0, 6.022], [-10.037, -4.245, 6.022], [-4.015, -5.667, 6.022], [-6.022, -9.911, 6.022], [-4.015, 0.0, 6.022], [-6.022, -4.245, 6.022], [0.0, 0.0, 6.022], [-2.007, -4.245, 6.022], [-3.934, -1.566, 7.874], [-8.007, -1.512, 7.939], [-4.027, -7.05, 8.018], [-8.082, -7.02, 8.078], [-6.066, -8.396, 7.969], [-10.076, -2.797, 7.99], [-8.027, 4.262, 8.127], [-5.985, -2.871, 8.036], [-1.918, -2.912, 8.076], [-6.016, 2.786, 8.154], [-3.871, -0.072, 9.72], [-8.042, -0.185, 9.955], [-8.127, -5.447, 9.996], [-0.178, 0.25, 9.999], [-4.049, -5.701, 10.082], [-2.192, 1.682, 10.002], [-10.166, -4.085, 10.03], [-5.946, 1.134, 10.067], [-5.975, -4.157, 10.113], [-1.921, -4.336, 10.096], [-3.411, -1.31, 11.857], [-8.621, -1.469, 12.042], [-6.701, 3.646, 12.092], [-4.689, -6.931, 12.283], [-5.251, -3.149, 12.296], [-8.596, -6.172, 12.361], [-9.126, 1.902, 12.406], [-5.017, 1.1, 12.438], [-10.125, -3.412, 12.45], [-0.686, 0.227, 12.542], [-6.445, -8.814, 12.519], [-2.69, -6.881, 13.404], [-3.059, -3.021, 13.42], [-2.835, 0.309, 13.436], [-10.598, -5.598, 13.454], [-7.031, -2.223, 13.51], [-6.659, -6.291, 13.494], [-7.0, 1.856, 13.504], [-4.468, 3.147, 13.63], [-4.169, -9.002, 13.65], [-4.842, -1.035, 13.682], [-4.495, -5.04, 13.77], [-8.287, 3.952, 13.86], [-6.51, -0.06, 13.85], [-8.534, -0.077, 13.856], [-2.424, -4.879, 13.897], [-6.387, -4.199, 13.913], [-8.372, -4.326, 13.879], [-5.016, 1.076, 14.97], [-9.082, 1.95, 15.01], [-5.074, -3.032, 15.014], [-0.908, 0.314, 15.008], [-9.044, -2.222, 15.038], [-4.939, -7.099, 15.036], [-8.928, -6.284, 15.102], [-6.634, -9.182, 15.212], [-3.104, -7.972, 15.242], [-3.203, -3.882, 15.302], [-7.106, -7.218, 15.284], [-7.21, -3.169, 15.33], [-7.121, 4.974, 15.325], [-7.209, 0.956, 15.337], [-3.202, 0.146, 15.385], [-2.662, -1.786, 15.462], [-10.651, -4.28, 15.477], [-6.626, 3.006, 15.595], [-2.646, -5.926, 15.593], [-6.67, -1.06, 15.58], [-6.635, -5.178, 15.629], [-4.45, 3.102, 16.545], [-4.55, -9.006, 16.559], [-8.57, 3.973, 16.561], [-4.557, -0.912, 16.585], [-8.562, -0.07, 16.599], [-8.564, -4.153, 16.606], [-4.53, -4.94, 16.622], [-7.999, 1.979, 16.839], [-3.978, 1.14, 16.825], [-11.991, -5.309, 16.829], [-8.029, -2.099, 16.852], [-3.977, -2.883, 16.82], [-8.004, -6.162, 16.908], [-4.004, -6.96, 16.869], [-6.122, 1.044, 17.124], [-2.11, 0.254, 17.089], [-10.144, -6.241, 17.119], [-6.141, -2.998, 17.146], [-2.134, -3.788, 17.121], [-6.114, -7.072, 17.129], [-10.16, -2.187, 17.13], [-6.724, 3.078, 18.188], [-6.726, -9.083, 18.182], [-10.748, -4.211, 18.177], [-6.746, -0.963, 18.197], [-2.716, -1.759, 18.182], [-6.735, -5.029, 18.197], [-2.722, -5.814, 18.197], [-8.875, 3.003, 18.431], [-4.842, 2.163, 18.416], [-4.847, -9.957, 18.421], [-8.879, -1.048, 18.462], [-4.861, -1.861, 18.454], [-8.871, -5.11, 18.46], [-4.855, -5.915, 18.465], [-8.344, 1.015, 18.704], [-4.328, 0.182, 18.704], [-8.341, 5.046, 18.687], [-8.344, -3.05, 18.712], [-4.324, -3.844, 18.719], [-8.348, -7.13, 18.697], [-4.317, -7.92, 18.701], [-6.226, 1.154, 19.776], [-2.206, 0.341, 19.765], [-10.244, -6.146, 19.758], [-6.234, -2.9, 19.773], [-2.211, -3.696, 19.776], [-6.225, -6.955, 19.761], [-10.247, -2.084, 19.771], [-9.718, -0.028, 20.04], [-5.707, -0.842, 20.039], [-1.693, -1.652, 20.038], [-9.716, -4.087, 20.021], [-5.693, -4.89, 20.031], [-5.708, 3.194, 20.042], [-5.699, -8.948, 20.025], [-7.845, -0.92, 20.3], [-3.838, -1.74, 20.296], [-7.853, 3.106, 20.281], [-7.838, -4.983, 20.297], [-3.823, -5.781, 20.306], [-3.832, 2.294, 20.28], [-3.828, -9.848, 20.282], [-8.452, 1.098, 21.393], [-4.431, 0.287, 21.382], [-0.422, -0.529, 21.358], [-8.433, -2.951, 21.349], [-4.424, -3.752, 21.388], [-8.445, -7.005, 21.345], [-4.423, -7.818, 21.354], [-2.54, -4.666, 21.622], [-6.556, 0.189, 21.63], [-2.54, -0.622, 21.604], [-10.582, -3.06, 21.599], [-6.553, -3.854, 21.626], [-6.565, 4.235, 21.601], [-6.555, -7.901, 21.606]]}}, {"contact_face": "(101)", "contact_strains_percent": [1.1, -6.0], "area_angstrom2": 91.0, "formula": "Al28As52B45Ga24Ni96", "electron_barrier_eV": 0.89, "hole_barrier_eV": 0.84, "interface_energy_J_per_m2": 1.15, "k_mesh": [4, 2, 1], "largest_force_eV_per_angstrom": 0.036, "relaxation_settled": true, "thickest_mixed_layer_angstrom": 0.9, "contact_atoms": 141, "contact_atoms_over_3.6_angstrom_from_the_semiconductors": 86, "structure_from_the_learned_potential": {"lattice_angstrom": [[8.029, 0.0, 0.0], [0.0, 11.333, 0.0], [-0.362, 1.583, 39.108]], "species": ["Ni", "Ni", "Ni", "Ni", "Ni", "Ni", "B", "B", "B", "B", "B", "B", "Ni", "Ni", "Ni", "Ni", "Ni", "Ni", "B", "B", "Ni", "Ni", "B", "B", "Ni", "Ni", "Ni", "Ni", "Ni", "Ni", "Ni", "Ni", "Ni", "Ni", "B", "As", "Al", "Al", "As", "Al", "Al", "As", "As", "Ga", "As", "As", "As", "As", "Ga", "Ga", "Ga", "Al", "Al", "Al", "Al", "As", "As", "As", "As", "Ga", "As", "Ga", "As", "Ga", "As", "Ga", "As", "Al", "Al", "Al", "Al", "As", "As", "As", "As", "Ga", "As", "Ga", "As", "Ga", "As", "Ga", "As", "Al", "Al", "Al", "Al", "As", "As", "As", "As", "Ga", "As", "Ga", "As", "Ga", "As", "Ga", "As", "Al", "Al", "Al", "Al", "As", "As", "As", "As", "Ga", "As", "Ga", "As", "Ga", "As", "Ga", "As", "As", "As", "As", "As", "Al", "Al", "Al", "Al", "Ga", "Ga", "Ga", "Ga", "As", "As", "As", "As", "As", "As", "Al", "Al", "As", "As", "Ni", "Al", "Al", "Ni", "Ni", "Ni", "Ni", "Ni", "Ni", "B", "B", "B", "Ni", "Ni", "Ni", "B", "Ni", "Ni", "Ni", "Ni", "Ni", "Ni", "Ni", "Ni", "B", "B", "B", "B", "B", "B", "Ni", "Ni", "Ni", "Ni", "Ni", "Ni", "Ni", "Ni", "Ni", "Ni", "Ni", "Ni", "B", "B", "B", "B", "B", "B", "Ni", "Ni", "Ni", "Ni", "Ni", "Ni", "Ni", "Ni", "Ni", "Ni", "Ni", "Ni", "B", "B", "B", "B", "B", "B", "Ni", "Ni", "Ni", "Ni", "Ni", "Ni", "Ni", "Ni", "Ni", "Ni", "Ni", "Ni", "B", "B", "B", "B", "B", "B", "Ni", "Ni", "Ni", "Ni", "Ni", "Ni", "Ni", "Ni", "Ni", "Ni", "Ni", "Ni", "B", "B", "B", "B", "B", "B", "Ni", "Ni", "Ni", "Ni", "Ni", "Ni"], "cartesian_positions_angstrom": [[1.237, 1.702, -15.924], [5.247, 1.666, -15.882], [7.97, 9.285, -15.769], [3.96, 9.296, -15.729], [6.577, 5.506, -15.748], [2.567, 5.518, -15.727], [1.075, 10.974, -15.505], [2.396, 3.477, -15.502], [6.397, 3.47, -15.474], [5.127, 10.958, -15.456], [7.765, 7.223, -15.398], [3.742, 7.234, -15.379], [3.112, 11.512, -15.356], [0.418, 4.062, -15.268], [4.421, 4.019, -15.23], [7.118, 11.505, -15.243], [5.749, 7.783, -15.171], [1.737, 7.796, -15.155], [1.307, 2.694, -14.205], [5.337, 2.617, -14.174], [7.292, 2.236, -14.113], [3.263, 2.215, -14.036], [6.732, 6.476, -13.968], [2.705, 6.484, -13.933], [4.675, 6.018, -13.812], [0.665, 6.026, -13.796], [5.92, 9.842, -13.811], [1.944, 9.901, -13.831], [1.166, 0.782, -13.698], [5.054, 0.709, -13.645], [7.742, 8.257, -13.583], [3.717, 8.231, -13.545], [6.477, 4.44, -13.507], [2.448, 4.425, -13.497], [3.066, 0.311, -13.376], [7.902, 10.447, -12.642], [5.747, 7.766, -12.413], [1.689, 7.833, -12.405], [4.084, 10.196, -12.285], [5.941, 2.538, -12.076], [1.893, 2.5, -12.066], [4.304, 4.475, -12.071], [0.289, 4.464, -12.06], [8.018, 11.244, -10.167], [6.032, 7.136, -10.05], [2.015, 7.144, -10.052], [6.049, 1.377, -9.98], [2.021, 1.342, -9.971], [4.039, 11.269, -10.006], [4.028, 5.737, -9.966], [0.022, 5.736, -9.962], [6.04, 8.511, -8.026], [1.996, 8.514, -8.027], [1.999, 2.833, -8.011], [6.022, 2.85, -8.004], [8.029, 9.916, -8.075], [4.004, 4.238, -8.031], [8.027, 4.242, -8.027], [4.02, 9.881, -8.012], [8.029, 0.0, -6.022], [6.022, 7.089, -6.022], [8.029, 5.667, -6.022], [6.022, 1.422, -6.022], [4.015, 0.0, -6.022], [2.007, 7.089, -6.022], [4.015, 5.667, -6.022], [2.007, 1.422, -6.022], [6.022, 8.5, -4.015], [6.022, 2.833, -4.015], [2.007, 8.5, -4.015], [2.007, 2.833, -4.015], [8.029, 9.911, -4.015], [8.029, 4.245, -4.015], [4.015, 9.911, -4.015], [4.015, 4.245, -4.015], [8.029, 0.0, -2.007], [6.022, 7.089, -2.007], [8.029, 5.667, -2.007], [6.022, 1.422, -2.007], [4.015, 0.0, -2.007], [2.007, 7.089, -2.007], [4.015, 5.667, -2.007], [2.007, 1.422, -2.007], [6.022, 8.5, 0.0], [6.022, 2.833, 0.0], [2.007, 8.5, 0.0], [2.007, 2.833, 0.0], [8.029, 9.911, 0.0], [8.029, 4.245, 0.0], [4.015, 9.911, 0.0], [4.015, 4.245, 0.0], [8.029, 0.0, 2.007], [6.022, 7.089, 2.007], [8.029, 5.667, 2.007], [6.022, 1.422, 2.007], [4.015, 0.0, 2.007], [2.007, 7.089, 2.007], [4.015, 5.667, 2.007], [2.007, 1.422, 2.007], [6.022, 8.5, 4.015], [6.022, 2.833, 4.015], [2.007, 8.5, 4.015], [2.007, 2.833, 4.015], [8.029, 9.911, 4.015], [8.029, 4.245, 4.015], [4.015, 9.911, 4.015], [4.015, 4.245, 4.015], [8.029, 0.0, 6.022], [6.022, 7.089, 6.022], [8.029, 5.667, 6.022], [6.022, 1.422, 6.022], [4.015, 0.0, 6.022], [2.007, 7.089, 6.022], [4.015, 5.667, 6.022], [2.007, 1.422, 6.022], [4.014, 9.85, 7.945], [0.008, 9.899, 7.992], [4.015, 4.241, 8.059], [8.01, 4.213, 8.06], [1.997, 8.488, 8.011], [6.041, 8.488, 8.022], [2.011, 2.84, 8.063], [6.006, 2.801, 8.1], [7.983, 11.518, 9.801], [3.974, 11.349, 9.824], [4.048, 5.757, 9.986], [0.008, 5.705, 9.998], [1.992, 7.108, 10.018], [6.041, 7.148, 10.061], [2.028, 1.462, 10.124], [5.941, 1.451, 10.194], [3.71, 9.866, 11.841], [7.804, 10.024, 11.9], [1.676, 8.292, 12.174], [5.663, 8.37, 12.218], [4.354, 4.735, 12.299], [0.356, 4.678, 12.33], [6.78, 1.098, 12.385], [2.221, 2.022, 12.613], [4.708, 0.384, 13.304], [6.327, 4.298, 13.411], [2.352, 4.308, 13.402], [7.62, 8.092, 13.47], [3.605, 8.062, 13.499], [0.787, 0.416, 13.516], [4.275, 2.741, 13.697], [3.367, 6.087, 13.767], [6.206, 2.321, 13.757], [7.378, 6.08, 13.771], [1.368, 6.48, 13.771], [5.41, 6.501, 13.788], [0.169, 2.739, 13.793], [0.722, 9.824, 13.927], [6.724, 10.308, 13.926], [2.72, 10.268, 13.974], [2.956, 1.072, 14.964], [6.932, 1.002, 15.073], [1.573, 8.467, 15.103], [5.587, 8.518, 15.083], [4.284, 4.742, 15.108], [0.273, 4.75, 15.107], [0.964, 1.513, 15.246], [6.32, 5.304, 15.274], [2.306, 5.295, 15.278], [3.642, 9.055, 15.314], [7.616, 9.068, 15.337], [4.926, 1.562, 15.353], [4.77, 10.816, 15.514], [2.082, 3.245, 15.577], [6.115, 3.253, 15.617], [7.45, 7.009, 15.616], [3.441, 7.011, 15.626], [0.767, 10.797, 15.704], [1.374, 6.473, 16.741], [2.757, 10.267, 16.714], [4.029, 2.726, 16.736], [5.394, 6.472, 16.737], [6.686, 10.258, 16.718], [0.047, 2.689, 16.723], [1.183, 4.434, 16.982], [2.499, 8.227, 17.008], [3.875, 0.689, 16.906], [5.178, 4.453, 17.01], [6.512, 8.232, 16.972], [7.839, 0.675, 17.023], [3.196, 4.949, 17.25], [4.542, 8.72, 17.246], [5.876, 1.18, 17.232], [7.216, 4.936, 17.241], [0.511, 8.724, 17.263], [1.892, 1.166, 17.184], [3.362, 6.97, 18.398], [4.708, 10.754, 18.392], [6.042, 3.189, 18.392], [7.37, 6.963, 18.39], [0.705, 10.759, 18.394], [2.027, 3.177, 18.384], [4.051, 3.685, 18.648], [5.386, 7.463, 18.645], [6.737, 11.239, 18.619], [0.043, 3.681, 18.621], [1.37, 7.46, 18.648], [2.732, 11.242, 18.607], [5.198, 5.434, 18.898], [6.526, 9.205, 18.892], [7.87, 1.652, 18.894], [1.179, 5.423, 18.892], [2.515, 9.213, 18.885], [3.858, 1.642, 18.879], [3.146, 4.92, 20.028], [4.476, 8.678, 20.056], [5.819, 1.109, 20.035], [7.161, 4.908, 20.033], [0.462, 8.681, 20.049], [1.805, 1.103, 20.018], [2.949, 2.864, 20.274], [4.277, 6.656, 20.307], [5.611, 10.403, 20.317], [6.952, 2.863, 20.297], [0.266, 6.657, 20.289], [1.594, 10.399, 20.329], [4.981, 3.369, 20.537], [6.31, 7.151, 20.549], [7.633, 10.895, 20.542], [0.952, 3.359, 20.524], [2.299, 7.16, 20.552], [3.615, 10.887, 20.543], [5.122, 5.402, 21.694], [6.453, 9.156, 21.745], [7.821, 1.587, 21.682], [1.115, 5.398, 21.669], [2.441, 9.16, 21.761], [3.825, 1.587, 21.643], [5.869, 2.064, 21.929], [7.153, 5.893, 21.944], [0.46, 9.663, 21.986], [1.853, 2.086, 21.856], [3.129, 5.892, 21.967], [4.465, 9.664, 21.996], [6.947, 3.862, 22.179], [0.263, 7.64, 22.22], [1.637, 11.4, 22.209], [2.956, 3.86, 22.157], [4.266, 7.638, 22.232], [5.64, 11.386, 22.218]]}, "structure_relaxed_in_r2scan": {"lattice_angstrom": [[8.029, 0.0, 0.0], [0.0, 11.333, 0.0], [-0.326, 1.621, 39.074]], "species": ["Ni", "Ni", "Ni", "Ni", "Ni", "Ni", "B", "B", "B", "B", "B", "B", "Ni", "Ni", "Ni", "Ni", "Ni", "Ni", "B", "B", "Ni", "Ni", "B", "B", "Ni", "Ni", "Ni", "Ni", "Ni", "Ni", "Ni", "Ni", "Ni", "Ni", "B", "As", "Al", "Al", "As", "Al", "Al", "As", "As", "Ga", "As", "As", "As", "As", "Ga", "Ga", "Ga", "Al", "Al", "Al", "Al", "As", "As", "As", "As", "Ga", "As", "Ga", "As", "Ga", "As", "Ga", "As", "Al", "Al", "Al", "Al", "As", "As", "As", "As", "Ga", "As", "Ga", "As", "Ga", "As", "Ga", "As", "Al", "Al", "Al", "Al", "As", "As", "As", "As", "Ga", "As", "Ga", "As", "Ga", "As", "Ga", "As", "Al", "Al", "Al", "Al", "As", "As", "As", "As", "Ga", "As", "Ga", "As", "Ga", "As", "Ga", "As", "As", "As", "As", "As", "Al", "Al", "Al", "Al", "Ga", "Ga", "Ga", "Ga", "As", "As", "As", "As", "As", "As", "Al", "Al", "As", "As", "Ni", "Al", "Al", "Ni", "Ni", "Ni", "Ni", "Ni", "Ni", "B", "B", "B", "Ni", "Ni", "Ni", "B", "Ni", "Ni", "Ni", "Ni", "Ni", "Ni", "Ni", "Ni", "B", "B", "B", "B", "B", "B", "Ni", "Ni", "Ni", "Ni", "Ni", "Ni", "Ni", "Ni", "Ni", "Ni", "Ni", "Ni", "B", "B", "B", "B", "B", "B", "Ni", "Ni", "Ni", "Ni", "Ni", "Ni", "Ni", "Ni", "Ni", "Ni", "Ni", "Ni", "B", "B", "B", "B", "B", "B", "Ni", "Ni", "Ni", "Ni", "Ni", "Ni", "Ni", "Ni", "Ni", "Ni", "Ni", "Ni", "B", "B", "B", "B", "B", "B", "Ni", "Ni", "Ni", "Ni", "Ni", "Ni", "Ni", "Ni", "Ni", "Ni", "Ni", "Ni", "B", "B", "B", "B", "B", "B", "Ni", "Ni", "Ni", "Ni", "Ni", "Ni"], "cartesian_positions_angstrom": [[1.229, 1.682, -15.9], [5.242, 1.646, -15.87], [7.944, 9.268, -15.772], [3.936, 9.279, -15.726], [6.571, 5.497, -15.753], [2.562, 5.508, -15.733], [1.067, 10.96, -15.483], [2.4, 3.471, -15.502], [6.405, 3.464, -15.48], [5.115, 10.947, -15.454], [7.757, 7.214, -15.414], [3.736, 7.226, -15.402], [3.109, 11.509, -15.341], [0.423, 4.065, -15.261], [4.429, 4.021, -15.231], [7.128, 11.493, -15.218], [5.752, 7.796, -15.18], [1.74, 7.811, -15.166], [1.315, 2.698, -14.199], [5.353, 2.625, -14.178], [7.314, 2.241, -14.076], [3.273, 2.23, -14.018], [6.721, 6.476, -13.987], [2.693, 6.484, -13.953], [4.662, 6.021, -13.824], [0.649, 6.03, -13.804], [5.908, 9.844, -13.807], [1.948, 9.915, -13.799], [1.168, 0.775, -13.675], [5.045, 0.717, -13.644], [7.743, 8.258, -13.587], [3.717, 8.232, -13.55], [6.489, 4.459, -13.503], [2.462, 4.454, -13.496], [3.073, 0.324, -13.36], [7.89, 10.432, -12.64], [5.744, 7.756, -12.417], [1.687, 7.826, -12.411], [4.085, 10.187, -12.292], [5.888, 2.525, -12.072], [1.871, 2.491, -12.064], [4.318, 4.478, -12.066], [0.31, 4.458, -12.064], [8.015, 11.239, -10.191], [6.043, 7.149, -10.045], [2.022, 7.162, -10.052], [6.043, 1.367, -9.97], [2.018, 1.333, -9.966], [4.04, 11.257, -10.019], [4.038, 5.744, -9.978], [0.032, 5.738, -9.975], [6.048, 8.518, -8.028], [2.0, 8.521, -8.029], [1.997, 2.833, -8.019], [6.016, 2.85, -8.012], [8.035, 9.93, -8.068], [4.002, 4.248, -8.029], [8.025, 4.248, -8.026], [4.026, 9.888, -8.002], [8.029, 0.0, -6.022], [6.022, 7.089, -6.022], [8.029, 5.667, -6.022], [6.022, 1.422, -6.022], [4.015, 0.0, -6.022], [2.007, 7.089, -6.022], [4.015, 5.667, -6.022], [2.007, 1.422, -6.022], [6.022, 8.5, -4.015], [6.022, 2.833, -4.015], [2.007, 8.5, -4.015], [2.007, 2.833, -4.015], [8.029, 9.911, -4.015], [8.029, 4.245, -4.015], [4.015, 9.911, -4.015], [4.015, 4.245, -4.015], [8.029, 0.0, -2.007], [6.022, 7.089, -2.007], [8.029, 5.667, -2.007], [6.022, 1.422, -2.007], [4.015, 0.0, -2.007], [2.007, 7.089, -2.007], [4.015, 5.667, -2.007], [2.007, 1.422, -2.007], [6.022, 8.5, 0.0], [6.022, 2.833, 0.0], [2.007, 8.5, 0.0], [2.007, 2.833, 0.0], [8.029, 9.911, 0.0], [8.029, 4.245, 0.0], [4.015, 9.911, 0.0], [4.015, 4.245, 0.0], [8.029, 0.0, 2.007], [6.022, 7.089, 2.007], [8.029, 5.667, 2.007], [6.022, 1.422, 2.007], [4.015, 0.0, 2.007], [2.007, 7.089, 2.007], [4.015, 5.667, 2.007], [2.007, 1.422, 2.007], [6.022, 8.5, 4.015], [6.022, 2.833, 4.015], [2.007, 8.5, 4.015], [2.007, 2.833, 4.015], [8.029, 9.911, 4.015], [8.029, 4.245, 4.015], [4.015, 9.911, 4.015], [4.015, 4.245, 4.015], [8.029, 0.0, 6.022], [6.022, 7.089, 6.022], [8.029, 5.667, 6.022], [6.022, 1.422, 6.022], [4.015, 0.0, 6.022], [2.007, 7.089, 6.022], [4.015, 5.667, 6.022], [2.007, 1.422, 6.022], [4.012, 9.858, 7.953], [0.008, 9.892, 7.986], [4.021, 4.238, 8.047], [8.012, 4.216, 8.046], [2.002, 8.481, 8.024], [6.034, 8.486, 8.03], [2.014, 2.835, 8.074], [6.013, 2.794, 8.107], [7.97, 11.513, 9.799], [3.972, 11.356, 9.842], [4.038, 5.731, 9.997], [0.004, 5.684, 10.008], [1.988, 7.094, 10.027], [6.035, 7.129, 10.059], [2.016, 1.46, 10.131], [5.94, 1.451, 10.195], [3.724, 9.848, 11.843], [7.806, 10.018, 11.891], [1.665, 8.319, 12.166], [5.665, 8.368, 12.202], [4.33, 4.701, 12.305], [0.331, 4.668, 12.338], [6.746, 1.098, 12.408], [2.214, 2.011, 12.636], [4.696, 0.367, 13.321], [6.302, 4.311, 13.424], [2.326, 4.313, 13.421], [7.595, 8.075, 13.487], [3.58, 8.045, 13.512], [0.762, 0.406, 13.51], [4.264, 2.724, 13.72], [3.36, 6.077, 13.775], [6.201, 2.326, 13.762], [7.365, 6.076, 13.784], [1.364, 6.474, 13.751], [5.397, 6.503, 13.772], [0.159, 2.738, 13.8], [0.715, 9.816, 13.917], [6.72, 10.301, 13.939], [2.704, 10.263, 13.98], [2.945, 1.058, 14.998], [6.926, 1.003, 15.075], [1.548, 8.454, 15.096], [5.562, 8.502, 15.078], [4.276, 4.741, 15.103], [0.27, 4.748, 15.105], [0.962, 1.509, 15.24], [6.31, 5.304, 15.296], [2.292, 5.293, 15.308], [3.621, 9.05, 15.331], [7.602, 9.051, 15.363], [4.928, 1.549, 15.369], [4.773, 10.81, 15.527], [2.075, 3.24, 15.583], [6.106, 3.253, 15.619], [7.444, 7.012, 15.629], [3.422, 7.005, 15.633], [0.749, 10.795, 15.699], [1.359, 6.475, 16.749], [2.746, 10.277, 16.715], [4.023, 2.732, 16.736], [5.376, 6.473, 16.733], [6.68, 10.262, 16.722], [0.033, 2.691, 16.72], [1.18, 4.439, 16.977], [2.499, 8.247, 16.996], [3.862, 0.695, 16.926], [5.178, 4.463, 17.008], [6.504, 8.239, 16.982], [7.835, 0.679, 17.024], [3.2, 4.962, 17.244], [4.539, 8.728, 17.241], [5.871, 1.185, 17.236], [7.219, 4.948, 17.235], [0.513, 8.73, 17.26], [1.874, 1.172, 17.189], [3.361, 6.975, 18.386], [4.703, 10.748, 18.381], [6.043, 3.196, 18.38], [7.372, 6.965, 18.383], [0.696, 10.753, 18.386], [2.032, 3.184, 18.369], [4.059, 3.689, 18.643], [5.394, 7.472, 18.64], [6.737, 11.237, 18.628], [0.047, 3.684, 18.617], [1.376, 7.464, 18.65], [2.73, 11.246, 18.607], [5.209, 5.443, 18.9], [6.543, 9.214, 18.892], [7.873, 1.654, 18.89], [1.191, 5.429, 18.894], [2.526, 9.221, 18.882], [3.865, 1.647, 18.874], [3.151, 4.927, 20.016], [4.482, 8.695, 20.039], [5.821, 1.12, 20.024], [7.167, 4.918, 20.021], [0.469, 8.698, 20.037], [1.806, 1.116, 20.003], [2.96, 2.882, 20.259], [4.287, 6.672, 20.289], [5.624, 10.425, 20.296], [6.965, 2.882, 20.284], [0.274, 6.67, 20.278], [1.607, 10.424, 20.304], [4.996, 3.384, 20.525], [6.323, 7.167, 20.535], [7.651, 10.924, 20.543], [0.971, 3.379, 20.506], [2.311, 7.172, 20.538], [3.634, 10.916, 20.537], [5.144, 5.406, 21.675], [6.474, 9.169, 21.714], [7.84, 1.615, 21.67], [1.139, 5.405, 21.656], [2.461, 9.174, 21.725], [3.835, 1.61, 21.628], [5.892, 2.082, 21.91], [7.188, 5.908, 21.913], [0.487, 9.681, 21.954], [1.871, 2.103, 21.834], [3.166, 5.909, 21.935], [4.489, 9.68, 21.966], [6.983, 3.883, 22.174], [0.296, 7.66, 22.2], [1.658, 11.421, 22.195], [2.981, 3.876, 22.15], [4.301, 7.657, 22.208], [5.655, 11.408, 22.199]]}}], "notes_on_the_results": {"notes": ["the search could add or remove atoms at the chemical potentials given, as if from a reservoir, and the interface energy includes what that gained; had the two crystals been their only source, with pure elements left over or the alloy's proportions shifted, the same cells would give 1.33 J/m², or less if those elements reacted in turn"]}, "run_times": ["structure search with the learned potential PET-MAD, 3 runs (236 to 296 atoms): 837 to 1,641 s each on 16 vCPUs (AMD EPYC, Intel Xeon).", "r²SCAN relaxation in our DFT code, 2 runs (245 to 296 atoms): 266 to 413 s each on 60 vCPUs (AMD EPYC, Intel Xeon).", "r²SCAN single point in our DFT code (296 atoms): 1,209 s on 60 vCPUs (AMD EPYC).", "r²SCAN single point in our DFT code (245 atoms): 244 s on 60 vCPUs (Intel Xeon)."]}